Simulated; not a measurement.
{"formula": "BiSeCl", "space_group": "Pnma", "property": "relaxed structure and formation energy", "method": {"name": "r²SCAN+rVV10", "program": "dft", "known_error": "On compounds with a large volume per atom in our tests, it missed measured formation enthalpies by 0.06 eV per atom and volumes by 1.7% on average. Its competing phases and elements may have used one too. Put on one zero, their energies agreed within 0.13 meV per atom in nine of ten, but about one magnetic run in fifty ended in another state."}, "notes": ["A learned potential took the relaxation's first steps, and DFT finished it. No distortion of lower symmetry was looked for, except any that an order of spins or orbitals brings, so the crystal may be unstable against one.", "The values with spin–orbit coupling rest on a further run, with no atom moved. All the others leave it out. In our tests on four compounds of Pb, formation energies lay 0.12 eV per atom below measured enthalpies on average without the coupling, and 0.03 below with it.", "The hull is built from a list of measured and predicted phases of these elements, in the same method. Most of those were relaxed by a learned potential and then loosely by DFT, which in a few left the potential's cell as it was.", "Without spin–orbit coupling, which lowers free atoms of Tl, Pb, Bi and Po, the cohesive energy is too high.", "The formation energy is relative to rhombohedral Bi, trigonal Se and Cl₂ molecules.", "Without spin–orbit coupling, the gap in r²SCAN+rVV10 of a compound of Pb, Bi or Po can be far wider than the real one, as it is in PbTe and Bi₂Te₃.", "With spin–orbit coupling a gap in r²SCAN+rVV10 is usually too narrow, so it needn't be nearer the real one than the gap without."], "values": {"formation_energy_eV_per_atom": -0.82, "energy_above_hull_meV_per_atom": 0, "cohesive_energy_eV_per_atom": 3.01, "band_gap_eV": 2.15, "gap_is_direct": false, "least_direct_gap_eV": 2.16, "density_g_per_cm3": 6.74, "volume_Å3_per_atom": 26.57, "magnetic_order": "none", "formation_energy_with_spin_orbit_eV_per_atom": -0.723, "band_gap_with_spin_orbit_eV": 1.49, "least_direct_gap_with_spin_orbit_eV": 1.49, "dimensions_of_bonding": 3, "is_polar": false, "nearest_neighbours_Å": {"Bi–Se": 2.75, "Bi–Cl": 2.89}, "neighbours": {"Bi": "3 Se (1 at 2.75 and 2 at 2.86 Å) and 3 Cl (2 at 2.89 and 1 at 3.17 Å) [1 more Cl at 3.77 Å]", "Se": "3 Bi (1 at 2.75 and 2 at 2.86 Å)", "Cl": "3 Bi (2 at 2.89 and 1 at 3.17 Å)"}, "lowest_mixture_of_other_formulas": [{"formula": "Bi2Se3", "space_group": "R-3m", "share_of_atoms": 0.556, "formation_energy_eV_per_atom": -0.439, "structure_is_from": "the Materials Project"}, {"formula": "BiCl3", "space_group": "Cmc2_1", "share_of_atoms": 0.444, "formation_energy_eV_per_atom": -1.23, "structure_is_from": "our own calculations"}], "energy_above_that_mixture_meV_per_atom": -30}, "structure": {"cell": {"a": 8.21, "b": 4.203, "c": 9.238}, "sites": [["Bi", "4c", 0.1891, 0.25, 0.0913], ["Se", "4c", 0.0291, 0.25, 0.83], ["Cl", "4c", 0.148, 0.25, 0.4324]], "relaxed_in": "r²SCAN+rVV10", "before_relaxation": {"source": "a calculated one from the Materials Project", "space_group": "Pnma", "cell": {"a": 8.881, "b": 4.174, "c": 9.17}, "sites": [["Bi", "4c", 0.1737, 0.25, 0.0903], ["Se", "4c", 0.0283, 0.25, 0.8263], ["Cl", "4c", 0.1625, 0.25, 0.4395]]}}, "notes_on_the_results": {"notes": ["Through its 3 Se and 3 Cl, Bi shares edges with 4 Bi, and corners with 4 Bi (Bi–Cl–Bi 117°).", "Another structure of this formula, one built by analogy with a form of BiTeCl, in space group P6_3mc, lies 22 meV per atom above the crystal.", "No moments survive from a start with parallel spins.", "The band gap is indirect, from a point near k = (0.35, 0, 0.41) to a point near k = (0.4, 0, 0.3). At their nearest, the two edges' k-points lie 0.09 Å⁻¹ apart. The least direct gap lies at a point near k = (0.39, 0, 0.31). Here k is in the reciprocal axes of the conventional cell."]}, "run_times": {"relaxation_and_ground_state": ["r²SCAN+rVV10 single point, 2 runs (12 atoms): 9 s (24 k-points) and 16 s (36 k-points, spin-polarised) on 4 vCPUs (AMD EPYC).", "r²SCAN+rVV10 relaxation, 3 runs (12 atoms): from 5 s (36 k-points, 2 steps) to 14 s (36 k-points, 11 steps) on 16 vCPUs (AMD EPYC), summing to 26 s.", "r²SCAN+rVV10 single point with band energies, 2 runs (12 atoms, 36 k-points): 8 s (bands at 68 k-points) and 8 s (bands at 36 k-points) on 16 vCPUs (AMD EPYC).", "r²SCAN+rVV10 single point with band energies, 2 runs (12 atoms, 36 k-points): 11 s (bands at 7 k-points) and 18 s (bands at 27 k-points) on 4 vCPUs (AMD EPYC).", "r²SCAN+rVV10+SOC single point with band energies, 2 runs (12 atoms, 24 k-points): 13 s (with a search for the band edges over many further k-points) and 17 s (bands at 17 k-points) on 16 vCPUs (AMD EPYC).", "Together these used 23 vCPU-minutes."]}}